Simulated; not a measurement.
{"formula": "PtCu3", "space_group": "Pm-3m", "property": "relaxed structure and ground state", "method": {"name": "PBE", "program": "VASP 6.6.1", "in_general": "The crystal is relaxed with density functional theory in VASP, a plane-wave PAW code, using PBE, a GGA functional, with spin. DFT starts from a learned potential's guess (PET-MAD or PET-OMat) where that lies near the starting structure, and from the starting structure too where the guess goes far. A few collinear magnetic orders are tried wherever a moment survives, and the relaxation keeps the starting symmetry unless such an order lowers it. All this is at 0 K, for perfectly ordered crystals, without zero-point energy, spin–orbit coupling, a Hubbard U or long-range dispersion forces. VASP gives the energies, forces and stresses, and our own optimiser moves the atoms and the cell, with the stress corrected for the finite cutoff."}, "values": {"volume_Å3_per_atom": 12.96, "density_g_per_cm3": 12.36, "formation_energy_eV_per_atom": -0.139, "band_gap_eV": 0.0, "magnetic_order": "none"}, "structure": {"cell": {"a": 3.729}, "sites": [["Pt", "1a", 0, 0, 0], ["Cu", "3c", 0, 0.5, 0.5]], "relaxed_in": "PBE", "starting_structure": "a calculated one from the Materials Project", "before_relaxation": {"space_group": "Pm-3m", "cell": {"a": 3.683}, "sites": [["Pt", "1a", 0, 0, 0], ["Cu", "3c", 0, 0.5, 0.5]]}}, "notes_on_the_results": {"notes": ["Relaxed PtCu₃: space group Pm-3m, 4 atoms in the primitive cell, 12.96 Å³ per atom, 12.36 g/cm³", "Neighbours: Pt has 12 Cu at 2.64 Å [cuboctahedron]. Cu has 4 Pt at 2.64 Å and 8 Cu at 2.64 Å [cuboctahedron]. The shortest Pt–Pt distance is 3.73 Å.", "Formation energy: −0.139 eV per atom, from fcc Pt (space group Fm-3m) and fcc Cu (space group Fm-3m).", "Magnetism: no moments. No lower state came from starting with parallel spins.", "Band gap (PBE): none, so it is a metal. The density of states at the Fermi level, averaged over about 0.1 eV, is 0.42 per eV per atom."]}, "run_times": {"this_calculation": ["VASP, PBE single point, 3 runs (4 atoms, light settings): from 6 s (500 k-points) to 16 s (500 k-points, spin-polarised) on 16 vCPUs (Intel Xeon), summing to 32 s.", "The learned potential PET-OMat, finite-difference Hessian to precondition DFT's relaxation, 2 runs (4 atoms): 8 to 10 s each on 4 vCPUs (AMD EPYC).", "VASP, PBE relaxation, 2 runs (4 atoms, 2 steps): 14 s (500 k-points) and 29 s (2,000 k-points) on 16 vCPUs.", "VASP, PBE single point with band energies (4 atoms, 864 k-points, bands at 85 k-points): 14 s on 16 vCPUs (Intel Xeon).", "Together these used 25 vCPU-minutes."]}}